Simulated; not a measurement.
{"material": "amorphous Si₀.₇Y₀.₃O₁.₈₅ on 4H-SiC", "family": "amorphous insulators on GaN and silicon carbide", "design": {"channel": "4H-SiC", "host": "Si", "guest": "Y", "share": 0.3, "nitrogen": 0}, "what": "one cell of amorphous Si₀.₇Y₀.₃O₁.₈₅", "formula": "Y12O74Si28", "method": "Quenched from the melt with the learned potential PET-MAD, which also gave the vibrations, and relaxed with its cell in r²SCAN (our DFT code). The gap with vibrations is from one snapshot, so its difference from the gap at rest is noisy. A gap is at Γ. It passes over one filled level for every 20 anions, and up to as many empty ones that are spread over fewer than ten atoms. The optical permittivity is from r²SCAN in VASP.", "check_against_measurements": {"summary": "Barriers for holes were compared with 18 photoemission values from three groups, mostly of simple oxides on GaN. A change of insulator within one group's values was 0.63 eV off, against 1.03 eV for predicting no change, but among the metal oxides alone it was hardly better than predicting no change. Barriers for electrons failed the same check (1.6 eV off, no better than no change), and oxynitrides, the interface's own dipole and the other properties are unchecked.", "properties": {"barrier for holes": {"bar": "missed, with an error in a change of 0.63 eV, where 0.5 was allowed and predicting no change gives 1.03", "least_change_taken_as_resolved": "0.65 eV"}}, "failed": {"barrier for electrons": "an error in a change of 1.63 eV, against a bar of 0.50 and 1.60 for predicting no change"}}, "known_limit": "Against 12 measured cases on GaN and SiC, ten of this method's conduction edges were within about 0.8 eV, as often high as low. MgO's was about 3 eV too low, and that of an oxide of Al and Ti 1.5 eV too high. So a change in the barrier for electrons between insulators was no better than predicting none.", "caveats": ["By our own rule, a cell is partly crystallised if its cations' strongest Bragg peak is over half a perfect crystal's. Glassy ones have 0.15 to 0.4 of it, and some lie between.", "The hybrid's gaps of these glasses can miss those of real films by about 2 eV either way. Silica's is 9.9 eV against a measured 8.9 (Afanas'ev and Stesmans, 2000), and MgO's barriers on GaN are 2.3 eV for holes and 0.1 for electrons, against a measured 1.2 and 2.8 (Supardan and colleagues, 2019)."], "quench_ps": 14.1, "partly_crystallised": false, "density_g_cm3": 3.215, "optical_permittivity_zz": 2.641, "gap_ev": {"r2scan": 5.362, "hse06": 6.444, "dielectric_dependent_pbe0": 8.456, "dielectric_dependent_pbe0_with_vibrations": 8.099}, "cations": {"Si": {"anions_around": 4.036, "median_bond_angstrom": 1.63}, "Y": {"anions_around": 6.583, "median_bond_angstrom": 2.317}}, "largest_force_left_ev_angstrom": 0.056, "structure_from_learned_potential": {"lattice_angstrom": [[11.707, 0.0, 0.0], [0.0, 11.707, 0.0], [0.0, 0.0, 11.707]], "sites_fractional": [["Si", 0.4508, 0.4497, 0.5839], ["O", 0.6848, 0.0907, 0.9936], ["O", 0.6644, 0.5187, 0.3095], ["O", 0.6852, 0.6721, 0.7372], ["O", 0.4829, 0.7629, 0.5639], ["O", 0.7798, 0.6141, 0.1346], ["Si", 0.8457, 0.2778, 0.2633], ["Si", 0.5826, 0.5786, 0.4049], ["O", 0.0275, 0.4059, 0.4223], ["Y", 0.9491, 0.0316, 0.5101], ["O", 0.1381, 0.664, 0.0413], ["O", 0.8828, 0.5816, 0.7367], ["Y", 0.4757, 0.1475, 0.8937], ["Y", 0.8281, 0.7331, 0.5812], ["O", 0.9638, 0.9678, 0.8697], ["O", 0.6012, 0.1862, 0.754], ["O", 0.5368, 0.5351, 0.9159], ["Y", 0.0231, 0.7833, 0.3629], ["O", 0.6998, 0.0777, 0.4397], ["O", 0.5391, 0.0801, 0.2691], ["Si", 0.5901, 0.8108, 0.4939], ["Si", 0.7518, 0.5619, 0.7783], ["O", 0.9078, 0.2418, 0.527], ["O", 0.9554, 0.6288, 0.4712], ["Si", 0.6359, 0.4528, 0.9573], ["Si", 0.1965, 0.6988, 0.167], ["O", 0.4017, 0.4544, 0.1755], ["O", 0.1408, 0.4034, 0.1803], ["O", 0.0409, 0.4821, 0.6287], ["O", 0.33, 0.6696, 0.1709], ["O", 0.3379, 0.1952, 0.26], ["O", 0.0651, 0.195, 0.8302], ["O", 0.5623, 0.504, 0.5186], ["O", 0.1202, 0.1978, 0.4713], ["Si", 0.6739, 0.9563, 0.9536], ["Y", 0.3172, 0.7174, 0.6151], ["O", 0.5658, 0.9001, 0.3931], ["O", 0.9536, 0.2055, 0.3205], ["O", 0.9661, 0.5126, 0.0467], ["Si", 0.0131, 0.2685, 0.4325], ["Si", 0.4299, 0.5826, 0.2094], ["O", 0.1839, 0.0075, 0.0105], ["Y", 0.2995, 0.3277, 0.0951], ["O", 0.7367, 0.9613, 0.2567], ["O", 0.3412, 0.8428, 0.9967], ["O", 0.0874, 0.9841, 0.6372], ["Si", 0.8042, 0.1438, 0.0445], ["Si", 0.8176, 0.9223, 0.1538], ["O", 0.2976, 0.9283, 0.5857], ["O", 0.3818, 0.7967, 0.7736], ["Si", 0.2936, 0.7876, 0.8795], ["Si", 0.1625, 0.911, 0.5459], ["Si", 0.9944, 0.4994, 0.7579], ["Y", 0.6664, 0.0736, 0.6198], ["O", 0.3728, 0.3824, 0.4975], ["Si", 0.8616, 0.5998, 0.0236], ["O", 0.5029, 0.3762, 0.6942], ["O", 0.11, 0.9496, 0.4232], ["Y", 0.3007, 0.2309, 0.437], ["Si", 0.4227, 0.1049, 0.1962], ["Si", 0.636, 0.0095, 0.3391], ["O", 0.2317, 0.4593, 0.9651], ["Si", 0.1747, 0.5784, 0.9375], ["O", 0.8921, 0.8643, 0.4661], ["O", 0.5511, 0.6259, 0.152], ["O", 0.9252, 0.8429, 0.1852], ["O", 0.7782, 0.2128, 0.1623], ["O", 0.74, 0.9298, 0.8306], ["O", 0.6956, 0.2793, 0.5981], ["O", 0.8787, 0.0335, 0.0889], ["O", 0.3301, 0.0688, 0.7694], ["O", 0.286, 0.6454, 0.8809], ["O", 0.1553, 0.7719, 0.5396], ["O", 0.6315, 0.3349, 0.8866], ["O", 0.1808, 0.84, 0.152], ["O", 0.656, 0.4357, 0.0927], ["Si", 0.631, 0.3234, 0.7344], ["O", 0.4581, 0.6042, 0.3475], ["O", 0.7611, 0.5356, 0.9235], ["Y", 0.3864, 0.4649, 0.8413], ["Y", 0.0248, 0.8462, 0.0016], ["O", 0.8588, 0.2129, 0.9391], ["O", 0.5452, 0.9404, 0.9129], ["O", 0.9521, 0.3866, 0.8238], ["O", 0.7633, 0.3092, 0.3714], ["O", 0.0851, 0.5705, 0.8328], ["O", 0.3738, 0.5425, 0.6557], ["O", 0.9043, 0.7128, 0.966], ["O", 0.9077, 0.3865, 0.2067], ["O", 0.4429, 0.1652, 0.0754], ["O", 0.5078, 0.9811, 0.6676], ["O", 0.3773, 0.3007, 0.9134], ["Si", 0.8718, 0.9388, 0.7709], ["Si", 0.7913, 0.3225, 0.5081], ["O", 0.3556, 0.9836, 0.174], ["O", 0.6777, 0.8614, 0.5895], ["O", 0.8472, 0.0368, 0.6727], ["O", 0.654, 0.6946, 0.443], ["Si", 0.0188, 0.4039, 0.1222], ["O", 0.7303, 0.8764, 0.0521], ["Si", 0.6642, 0.5494, 0.1742], ["Si", 0.2696, 0.9283, 0.0825], ["Y", 0.5678, 0.824, 0.7543], ["Si", 0.9808, 0.272, 0.9008], ["O", 0.8362, 0.4525, 0.5291], ["O", 0.9022, 0.8202, 0.7145], ["O", 0.1225, 0.6596, 0.2708], ["O", 0.3912, 0.1281, 0.5511], ["Si", 0.3804, 0.0304, 0.6449], ["O", 0.7084, 0.4433, 0.7284], ["O", 0.1672, 0.8351, 0.8546], ["Y", 0.1444, 0.0346, 0.8189], ["Si", 0.9684, 0.4983, 0.5088], ["O", 0.0329, 0.304, 0.0251]]}, "structure_after_r2scan": {"lattice_angstrom": [[11.59, 0.257, -0.48], [0.257, 12.012, 0.085], [-0.48, 0.085, 11.294]], "sites_fractional": [["Si", 0.446, 0.4554, 0.5769], ["O", 0.697, 0.1021, 0.9874], ["O", 0.6683, 0.5091, 0.333], ["O", 0.6631, 0.6711, 0.7584], ["O", 0.4761, 0.7785, 0.5373], ["O", 0.7899, 0.5894, 0.164], ["Si", 0.852, 0.2649, 0.2832], ["Si", 0.586, 0.5789, 0.4173], ["O", 0.0196, 0.3935, 0.4474], ["Y", 0.907, 0.0182, 0.4812], ["O", 0.1359, 0.6778, 0.0532], ["O", 0.8629, 0.5776, 0.7478], ["Y", 0.4311, 0.1429, 0.8699], ["Y", 0.8271, 0.7287, 0.5982], ["O", 0.9583, 0.9813, 0.8722], ["O", 0.5779, 0.1891, 0.7529], ["O", 0.5275, 0.5116, 0.9243], ["Y", 0.0071, 0.7676, 0.3623], ["O", 0.7107, 0.0675, 0.4447], ["O", 0.5634, 0.0857, 0.2541], ["Si", 0.5927, 0.8125, 0.4846], ["Si", 0.7333, 0.5572, 0.7922], ["O", 0.9177, 0.2404, 0.5651], ["O", 0.9477, 0.6154, 0.4789], ["Si", 0.6373, 0.4353, 0.9703], ["Si", 0.2173, 0.7377, 0.1642], ["O", 0.4019, 0.4575, 0.1743], ["O", 0.1602, 0.3764, 0.2322], ["O", 0.0382, 0.4829, 0.6562], ["O", 0.3428, 0.6791, 0.1518], ["O", 0.344, 0.1831, 0.2406], ["O", 0.0633, 0.2003, 0.8379], ["O", 0.5623, 0.5129, 0.5357], ["O", 0.1458, 0.2078, 0.502], ["Si", 0.6708, 0.977, 0.9453], ["Y", 0.314, 0.7137, 0.5554], ["O", 0.5843, 0.8964, 0.3724], ["O", 0.9564, 0.1882, 0.3588], ["O", 0.9813, 0.5024, 0.0833], ["Si", 0.0206, 0.2583, 0.4734], ["Si", 0.4341, 0.5817, 0.2029], ["O", 0.2637, 0.0361, 0.9592], ["Y", 0.3072, 0.3232, 0.0874], ["O", 0.7668, 0.961, 0.2648], ["O", 0.3644, 0.8342, 0.9648], ["O", 0.0688, 0.9879, 0.6179], ["Si", 0.8148, 0.1459, 0.0555], ["Si", 0.8352, 0.9237, 0.1502], ["O", 0.2794, 0.9465, 0.5366], ["O", 0.3614, 0.7815, 0.7382], ["Si", 0.2884, 0.7815, 0.8541], ["Si", 0.1412, 0.9209, 0.5232], ["Si", 0.9847, 0.5056, 0.7812], ["Y", 0.6434, 0.0777, 0.6223], ["O", 0.3812, 0.3912, 0.473], ["Si", 0.862, 0.5768, 0.0477], ["O", 0.4915, 0.3797, 0.6957], ["O", 0.0662, 0.9454, 0.3971], ["Y", 0.2883, 0.2583, 0.4016], ["Si", 0.4387, 0.1043, 0.1784], ["Si", 0.6536, 0.0043, 0.3311], ["O", 0.2278, 0.4697, 0.9779], ["Si", 0.1749, 0.5902, 0.9528], ["O", 0.8789, 0.8429, 0.4739], ["O", 0.5588, 0.6137, 0.154], ["O", 0.9336, 0.8284, 0.1779], ["O", 0.7805, 0.2029, 0.1784], ["O", 0.7263, 0.9514, 0.8172], ["O", 0.6972, 0.276, 0.614], ["O", 0.8937, 0.0356, 0.1014], ["O", 0.3023, 0.0827, 0.7209], ["O", 0.2764, 0.6466, 0.8805], ["O", 0.141, 0.7843, 0.5357], ["O", 0.6437, 0.3229, 0.8965], ["O", 0.2086, 0.8666, 0.1121], ["O", 0.6635, 0.4203, 0.1128], ["Si", 0.6228, 0.3203, 0.7437], ["O", 0.4594, 0.6088, 0.3475], ["O", 0.7569, 0.518, 0.9425], ["Y", 0.3698, 0.4683, 0.832], ["Y", 0.002, 0.8071, 0.9436], ["O", 0.8759, 0.226, 0.9672], ["O", 0.5382, 0.9613, 0.9046], ["O", 0.9573, 0.3964, 0.8535], ["O", 0.769, 0.302, 0.3869], ["O", 0.063, 0.5938, 0.8556], ["O", 0.3595, 0.5474, 0.6353], ["O", 0.8823, 0.6856, 0.9774], ["O", 0.9225, 0.358, 0.2198], ["O", 0.4513, 0.1761, 0.0602], ["O", 0.4874, 0.9834, 0.6509], ["O", 0.3523, 0.3065, 0.8943], ["Si", 0.8603, 0.9491, 0.7702], ["Si", 0.796, 0.3173, 0.5312], ["O", 0.398, 0.9775, 0.1506], ["O", 0.6725, 0.8574, 0.5973], ["O", 0.8351, 0.0322, 0.6582], ["O", 0.6582, 0.6914, 0.4526], ["Si", 0.0387, 0.3869, 0.1543], ["O", 0.7372, 0.8912, 0.0439], ["Si", 0.6707, 0.533, 0.1921], ["Si", 0.3089, 0.9335, 0.0456], ["Y", 0.5484, 0.8294, 0.7487], ["Si", 0.9936, 0.2759, 0.9208], ["O", 0.8314, 0.446, 0.5486], ["O", 0.8955, 0.8185, 0.7527], ["O", 0.1727, 0.7192, 0.2905], ["O", 0.3938, 0.1365, 0.5107], ["Si", 0.3616, 0.0426, 0.602], ["O", 0.6931, 0.4429, 0.7379], ["O", 0.1606, 0.8405, 0.8429], ["Y", 0.1339, 0.0415, 0.8001], ["Si", 0.9608, 0.4893, 0.5265], ["O", 0.0694, 0.3027, 0.0453]]}, "run_times": ["r²SCAN and HSE06 on the channel's crystal in our DFT code (8 atoms): 8 s on 16 vCPUs (Intel Xeon).", "melt, quench and vibrations of the glass with PET-MAD, 6 runs (114 atoms): 1,018 to 1,078 s each on 4 vCPUs (Intel Xeon).", "r²SCAN relaxation of the glass in our DFT code, 6 runs (114 atoms): 362 to 572 s each on 16 vCPUs (AMD EPYC, Intel Xeon).", "levels of the glass in our DFT code, once with HSE06 and twice with dielectric-dependent PBE0, 6 runs (114 atoms): 192 to 746 s each on 16 vCPUs (AMD EPYC, Intel Xeon).", "melt and quench of the insulator on the channel with PET-MAD, 10 runs (277 atoms): 970 to 1,846 s each on 16 vCPUs (AMD EPYC, Intel Xeon).", "r²SCAN relaxation of the stack in our DFT code, 10 runs (373 atoms): 137 to 242 s each on 16 vCPUs (AMD EPYC, Intel Xeon)."]}